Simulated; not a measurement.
{"material": "amorphous SiO₂ on Si", "family": "amorphous insulators on silicon, germanium and other cubic channels", "design": {"channel": "Si", "host": "Si", "guest": "Si", "share": 0.5, "nitrogen": 0}, "what": "one periodic stack of amorphous SiO₂ and Si(001), with two interfaces", "formula": "O102Si131", "method": "A stack is periodic, with two abrupt interfaces on Si(001), and has no native oxide, interlayer, hydrogen or fixed charge. The insulator has just enough extra anions to take the electrons of the faces' cut bonds. The insulator was melted and quenched between the faces by the learned potential PET-MAD, with every mass set to 25 u, under restraints that keep the channel whole, its back bonds free of anions, the anions apart and the film unpolarised. Then r²SCAN relaxed it for up to about eight steps at one k-point, with the channel's inner planes held, and lined up the two sides by the potentials at their atoms. The insulator's edges are medians over 6 cells of the glass alone, which PET-MAD quenched and r²SCAN relaxed. They are from PBE0 with 1/ε∞ of exact exchange, in one snapshot of PET-MAD's zero-point and 300 K vibrations. The channel's edges are HSE06's at r²SCAN's lattice, with the valence edge raised as spin–orbit coupling raises r²SCAN's. The code is our DFT code, but for the channel's lattice and spin–orbit shift and the glass's ε∞, which are VASP's.", "check_against_measurements": {"summary": "This method failed its check, against internal photoemission from one group on 12 channels and photoemission from seven groups on silicon. Between channels, a change in the insulator's conduction edge over the channel's valence edge was 0.68 eV off (root mean square), where 0.5 was allowed and predicting no change gives 0.70. A change of insulator was 0.69 eV off for electrons, against 0.64, and 0.87 for holes, against 0.92. Without silica, both were about twice as far off as predicting no change. Against internal photoemission, the conduction edges of insulators other than silica lay 0.5 eV too low on silicon, on average, and 0.5 eV too high on germanium. Barriers for holes were 0.7 eV too high on average, and Al₂O₃'s and HfO₂'s on silicon 0.9 to 2.3 eV too high. Nine of the alloy channels weren't compared, SiGe among them. The channel's gap, which the barrier for electrons subtracts, is unchecked, as are the density, the permittivity and the bonds.", "properties": {}}, "caveats": ["The potential feels no long-range field, and it sets where the ions near the interface end up, and so the interface's dipole. Melting eight pairs again in r²SCAN moved their mean barriers by up to 0.7 eV, and the standard errors leave that out.", "A stack has a gap if r²SCAN gives it over 0.3 eV at its one k-point. The others are averaged in, and the mean is unsound if they are the majority.", "By our own rule, a cell is partly crystallised if its cations' strongest Bragg peak is over half a perfect crystal's. Glassy ones have 0.15 to 0.4 of it, and some lie between.", "The hybrid's gaps of these glasses can miss those of real films by about 2 eV either way. Silica's is 9.9 eV against a measured 8.9 (Afanas'ev and Stesmans, 2000)."], "against_photoemission": "In this design's mean, the insulator's conduction edge over the channel's valence edge is within 0.1 eV of the median of 3 series of measurements (whose values span 0.2 eV), and the barrier for holes is 1.02 eV above the median of 5 series of measurements (whose values span 0.5 eV).", "this_stack": {"electron_barrier_ev": 2.276, "hole_barrier_ev": null, "r2scan_gap_at_one_k_point_ev": 0.862}, "mean_of_all_stacks": {"electron_barrier_ev": 3.196, "hole_barrier_ev": null, "percent_with_a_gap": 100.0}, "partly_crystallised": false, "strongest_bragg_peak_of_the_cations": 0.224, "mean_atom_of_the_channel_faces": {"bonds_to_insulator_anions": 2.062, "bonds_to_insulator_cations": 0.125, "bonds_along_the_face": 0.0, "share_with_under_four_bonds": 0.062}, "largest_force_left_ev_angstrom": 0.055, "quench_ps": 13.8, "structure_from_learned_potential": {"lattice_angstrom": [[10.88, 0.0, 0.0], [0.0, 10.88, 0.0], [0.0, 0.0, 31.782]], "sites_fractional": [["Si", 0.9535, 0.9396, 0.4286], ["Si", 0.254, 0.2395, 0.4412], ["Si", 0.9962, 0.4756, 0.4294], ["Si", 0.2924, 0.7892, 0.4298], ["Si", 0.4925, 0.9977, 0.4183], ["Si", 0.6594, 0.2176, 0.4446], ["Si", 0.5423, 0.5408, 0.4368], ["Si", 0.7481, 0.7422, 0.4199], ["Si", 0.1303, 0.356, 0.3899], ["Si", 0.3563, 0.1265, 0.3846], ["Si", 0.1207, 0.8642, 0.3861], ["Si", 0.3841, 0.6267, 0.3913], ["Si", 0.612, 0.3737, 0.3919], ["Si", 0.8536, 0.1191, 0.3975], ["Si", 0.6248, 0.8722, 0.3795], ["Si", 0.8796, 0.6098, 0.3841], ["Si", 0.9918, 0.2407, 0.3476], ["Si", 0.2411, 0.9951, 0.342], ["Si", 0.9994, 0.7417, 0.3418], ["Si", 0.2508, 0.4971, 0.3473], ["Si", 0.4922, 0.2509, 0.3444], ["Si", 0.7528, 0.0053, 0.343], ["Si", 0.4956, 0.7446, 0.3414], ["Si", 0.745, 0.4882, 0.3441], ["Si", 0.125, 0.125, 0.2995], ["Si", 0.375, 0.375, 0.2995], ["Si", 0.125, 0.625, 0.2995], ["Si", 0.375, 0.875, 0.2995], ["Si", 0.625, 0.125, 0.2995], ["Si", 0.875, 0.375, 0.2995], ["Si", 0.625, 0.625, 0.2995], ["Si", 0.875, 0.875, 0.2995], ["Si", 0.0, 0.0, 0.2567], ["Si", 0.25, 0.25, 0.2567], ["Si", 0.0, 0.5, 0.2567], ["Si", 0.25, 0.75, 0.2567], ["Si", 0.5, 0.0, 0.2567], ["Si", 0.75, 0.25, 0.2567], ["Si", 0.5, 0.5, 0.2567], ["Si", 0.75, 0.75, 0.2567], ["Si", 0.125, 0.375, 0.2139], ["Si", 0.375, 0.125, 0.2139], ["Si", 0.125, 0.875, 0.2139], ["Si", 0.375, 0.625, 0.2139], ["Si", 0.625, 0.375, 0.2139], ["Si", 0.875, 0.125, 0.2139], ["Si", 0.625, 0.875, 0.2139], ["Si", 0.875, 0.625, 0.2139], ["Si", 0.0, 0.25, 0.1712], ["Si", 0.25, 0.0, 0.1712], ["Si", 0.0, 0.75, 0.1712], ["Si", 0.25, 0.5, 0.1712], ["Si", 0.5, 0.25, 0.1712], ["Si", 0.75, 0.0, 0.1712], ["Si", 0.5, 0.75, 0.1712], ["Si", 0.75, 0.5, 0.1712], ["Si", 0.125, 0.125, 0.1284], ["Si", 0.375, 0.375, 0.1284], ["Si", 0.125, 0.625, 0.1284], ["Si", 0.375, 0.875, 0.1284], ["Si", 0.625, 0.125, 0.1284], ["Si", 0.875, 0.375, 0.1284], ["Si", 0.625, 0.625, 0.1284], ["Si", 0.875, 0.875, 0.1284], ["Si", 0.9988, 0.004, 0.087], ["Si", 0.2574, 0.2474, 0.0871], ["Si", 0.9956, 0.503, 0.0869], ["Si", 0.2575, 0.7475, 0.0869], ["Si", 0.5053, 0.9956, 0.0867], ["Si", 0.7531, 0.256, 0.084], ["Si", 0.5054, 0.4966, 0.084], ["Si", 0.759, 0.7445, 0.0868], ["Si", 0.1366, 0.3866, 0.0497], ["Si", 0.3871, 0.1245, 0.0446], ["Si", 0.1288, 0.8767, 0.0492], ["Si", 0.3889, 0.6318, 0.0425], ["Si", 0.6393, 0.3862, 0.0381], ["Si", 0.8938, 0.1434, 0.0425], ["Si", 0.6448, 0.8801, 0.0464], ["Si", 0.8723, 0.6189, 0.0413], ["Si", 0.0489, 0.2527, 0.0023], ["Si", 0.2315, 0.0215, 0.0088], ["Si", 0.0259, 0.7344, 0.0073], ["Si", 0.2329, 0.5304, 0.0066], ["Si", 0.5387, 0.2242, 0.0044], ["Si", 0.7573, 0.0238, 0.0057], ["Si", 0.5383, 0.7434, 0.0045], ["Si", 0.7308, 0.5257, 0.9841], ["Si", 0.7923, 0.2452, 0.8693], ["O", 0.7841, 0.6142, 0.8771], ["O", 0.2605, 0.4532, 0.9631], ["O", 0.5112, 0.4945, 0.4845], ["O", 0.1228, 0.2525, 0.7653], ["Si", 0.3012, 0.8316, 0.5191], ["O", 0.4168, 0.8638, 0.8869], ["O", 0.2978, 0.5524, 0.8509], ["Si", 0.1691, 0.7998, 0.602], ["O", 0.863, 0.5398, 0.9541], ["Si", 0.1492, 0.5441, 0.8533], ["O", 0.7228, 0.0344, 0.7946], ["Si", 0.3988, 0.4451, 0.7381], ["O", 0.8755, 0.1178, 0.8723], ["O", 0.4044, 0.2062, 0.6151], ["O", 0.6802, 0.2127, 0.9001], ["O", 0.4873, 0.5078, 0.7048], ["O", 0.1733, 0.829, 0.8964], ["O", 0.0179, 0.0529, 0.5399], ["O", 0.0108, 0.4608, 0.6183], ["Si", 0.8336, 0.6983, 0.5466], ["Si", 0.5513, 0.163, 0.9165], ["Si", 0.5114, 0.1589, 0.646], ["Si", 0.7915, 0.4977, 0.9102], ["O", 0.9309, 0.0467, 0.6661], ["O", 0.2434, 0.9706, 0.5168], ["O", 0.8177, 0.9789, 0.9598], ["O", 0.3961, 0.8985, 0.4403], ["O", 0.9969, 0.2276, 0.6093], ["O", 0.6729, 0.6692, 0.701], ["O", 0.4922, 0.2385, 0.9555], ["O", 0.6444, 0.7973, 0.9026], ["O", 0.931, 0.6347, 0.6719], ["O", 0.3005, 0.9071, 0.7133], ["O", 0.115, 0.4238, 0.8237], ["Si", 0.9519, 0.9424, 0.567], ["O", 0.257, 0.9584, 0.962], ["O", 0.7155, 0.2137, 0.7385], ["Si", 0.3098, 0.1972, 0.8754], ["O", 0.4187, 0.3088, 0.5389], ["O", 0.0544, 0.3196, 0.9549], ["O", 0.6237, 0.0878, 0.6238], ["O", 0.7149, 0.4347, 0.7069], ["O", 0.2298, 0.1404, 0.7003], ["O", 0.8952, 0.8403, 0.7247], ["O", 0.0369, 0.0435, 0.7376], ["Si", 0.1444, 0.822, 0.8458], ["O", 0.4831, 0.8164, 0.9637], ["O", 0.2071, 0.3274, 0.5862], ["O", 0.6332, 0.2824, 0.491], ["O", 0.0487, 0.9398, 0.8371], ["Si", 0.6531, 0.9022, 0.7928], ["O", 0.5972, 0.8746, 0.5911], ["O", 0.241, 0.3029, 0.9003], ["O", 0.804, 0.2505, 0.6606], ["O", 0.2606, 0.752, 0.4783], ["O", 0.6687, 0.4654, 0.9382], ["Si", 0.3394, 0.0481, 0.7133], ["O", 0.298, 0.2385, 0.8225], ["O", 0.5798, 0.0885, 0.4481], ["O", 0.8728, 0.8395, 0.8918], ["O", 0.5445, 0.2017, 0.8004], ["Si", 0.6928, 0.9571, 0.617], ["O", 0.1649, 0.1678, 0.4773], ["O", 0.0081, 0.3837, 0.541], ["O", 0.4501, 0.8271, 0.5277], ["O", 0.1321, 0.6355, 0.9937], ["O", 0.9133, 0.8228, 0.5389], ["Si", 0.0594, 0.3503, 0.5876], ["Si", 0.6256, 0.8098, 0.6963], ["Si", 0.2147, 0.6205, 0.7331], ["O", 0.107, 0.6738, 0.6184], ["O", 0.0611, 0.902, 0.5992], ["Si", 0.4177, 0.842, 0.8364], ["O", 0.4999, 0.6536, 0.5815], ["O", 0.8737, 0.5807, 0.5195], ["O", 0.8991, 0.3988, 0.4628], ["Si", 0.1432, 0.2831, 0.8127], ["O", 0.4656, 0.7035, 0.8266], ["O", 0.5199, 0.9296, 0.8158], ["Si", 0.977, 0.6047, 0.6237], ["Si", 0.4096, 0.2026, 0.7815], ["O", 0.6896, 0.7264, 0.5377], ["O", 0.825, 0.9776, 0.5933], ["O", 0.0668, 0.5346, 0.4723], ["O", 0.9938, 0.8155, 0.9643], ["O", 0.0791, 0.186, 0.8448], ["O", 0.6242, 0.523, 0.6354], ["O", 0.2774, 0.6631, 0.7772], ["O", 0.5594, 0.0176, 0.9258], ["O", 0.283, 0.8433, 0.6322], ["Si", 0.0089, 0.064, 0.8621], ["Si", 0.1195, 0.0427, 0.501], ["O", 0.3673, 0.3142, 0.4568], ["O", 0.0209, 0.2534, 0.6922], ["Si", 0.5353, 0.3751, 0.5145], ["Si", 0.7035, 0.2913, 0.6945], ["Si", 0.3732, 0.5999, 0.8095], ["O", 0.4547, 0.0702, 0.6831], ["O", 0.4535, 0.1883, 0.879], ["Si", 0.5368, 0.5147, 0.5939], ["O", 0.6288, 0.8621, 0.745], ["O", 0.0374, 0.0092, 0.9148], ["Si", 0.9877, 0.7329, 0.7038], ["Si", 0.357, 0.3203, 0.5852], ["O", 0.2734, 0.8593, 0.8235], ["O", 0.4102, 0.4448, 0.6071], ["O", 0.6442, 0.6478, 0.9896], ["O", 0.6492, 0.1238, 0.9971], ["Si", 0.6876, 0.1771, 0.7862], ["O", 0.3988, 0.2978, 0.7438], ["O", 0.6042, 0.4392, 0.5563], ["O", 0.7636, 0.2603, 0.8198], ["O", 0.2783, 0.6807, 0.693], ["O", 0.3652, 0.0733, 0.7639], ["Si", 0.5581, 0.7706, 0.5573], ["O", 0.7292, 0.807, 0.824], ["O", 0.4408, 0.4887, 0.7858], ["O", 0.25, 0.0651, 0.8868], ["O", 0.8469, 0.3757, 0.8861], ["O", 0.4862, 0.7999, 0.6788], ["O", 0.0711, 0.8455, 0.6834], ["O", 0.0703, 0.6539, 0.7373], ["Si", 0.7564, 0.7606, 0.8717], ["Si", 0.1023, 0.1721, 0.7231], ["O", 0.107, 0.5038, 0.9002], ["Si", 0.3384, 0.8078, 0.6772], ["O", 0.2312, 0.7662, 0.5579], ["Si", 0.5288, 0.8738, 0.9199], ["Si", 0.9617, 0.4719, 0.503], ["Si", 0.92, 0.9051, 0.934], ["O", 0.0403, 0.9596, 0.4692], ["O", 0.2536, 0.4758, 0.7309], ["Si", 0.9383, 0.1939, 0.6543], ["Si", 0.6247, 0.5365, 0.6856], ["Si", 0.1926, 0.961, 0.9175], ["O", 0.7062, 0.893, 0.6641], ["O", 0.8468, 0.8373, 0.4441], ["O", 0.6502, 0.6487, 0.4447], ["O", 0.1381, 0.1329, 0.9958], ["O", 0.0946, 0.6805, 0.8403], ["O", 0.5705, 0.2712, 0.6732], ["Si", 0.1619, 0.3959, 0.9304], ["O", 0.8649, 0.656, 0.5951], ["Si", 0.9783, 0.9521, 0.7018]]}, "structure_after_r2scan": {"lattice_angstrom": [[10.88, 0.0, 0.0], [0.0, 10.88, 0.0], [0.0, 0.0, 31.782]], "sites_fractional": [["Si", 0.951, 0.945, 0.4247], ["Si", 0.264, 0.2384, 0.4397], ["Si", 0.9959, 0.4794, 0.4266], ["Si", 0.287, 0.7923, 0.4256], ["Si", 0.4933, 0.9934, 0.4139], ["Si", 0.6535, 0.2175, 0.4397], ["Si", 0.5374, 0.5453, 0.4315], ["Si", 0.7479, 0.7426, 0.4164], ["Si", 0.1356, 0.3596, 0.3908], ["Si", 0.3585, 0.1262, 0.3829], ["Si", 0.1177, 0.8683, 0.384], ["Si", 0.3808, 0.631, 0.3883], ["Si", 0.6115, 0.3764, 0.3894], ["Si", 0.8508, 0.1235, 0.3969], ["Si", 0.6257, 0.8708, 0.3764], ["Si", 0.881, 0.6112, 0.3821], ["Si", 0.9944, 0.2421, 0.3479], ["Si", 0.2409, 0.9962, 0.341], ["Si", 0.0, 0.7429, 0.3405], ["Si", 0.2509, 0.4982, 0.346], ["Si", 0.4928, 0.2519, 0.343], ["Si", 0.7538, 0.0069, 0.342], ["Si", 0.4951, 0.7449, 0.3395], ["Si", 0.7458, 0.4889, 0.3429], ["Si", 0.125, 0.125, 0.2995], ["Si", 0.375, 0.375, 0.2995], ["Si", 0.125, 0.625, 0.2995], ["Si", 0.375, 0.875, 0.2995], ["Si", 0.625, 0.125, 0.2995], ["Si", 0.875, 0.375, 0.2995], ["Si", 0.625, 0.625, 0.2995], ["Si", 0.875, 0.875, 0.2995], ["Si", 0.0, 0.0, 0.2567], ["Si", 0.25, 0.25, 0.2567], ["Si", 0.0, 0.5, 0.2567], ["Si", 0.25, 0.75, 0.2567], ["Si", 0.5, 0.0, 0.2567], ["Si", 0.75, 0.25, 0.2567], ["Si", 0.5, 0.5, 0.2567], ["Si", 0.75, 0.75, 0.2567], ["Si", 0.125, 0.375, 0.2139], ["Si", 0.375, 0.125, 0.2139], ["Si", 0.125, 0.875, 0.2139], ["Si", 0.375, 0.625, 0.2139], ["Si", 0.625, 0.375, 0.2139], ["Si", 0.875, 0.125, 0.2139], ["Si", 0.625, 0.875, 0.2139], ["Si", 0.875, 0.625, 0.2139], ["Si", 0.0, 0.25, 0.1712], ["Si", 0.25, 0.0, 0.1712], ["Si", 0.0, 0.75, 0.1712], ["Si", 0.25, 0.5, 0.1712], ["Si", 0.5, 0.25, 0.1712], ["Si", 0.75, 0.0, 0.1712], ["Si", 0.5, 0.75, 0.1712], ["Si", 0.75, 0.5, 0.1712], ["Si", 0.125, 0.125, 0.1284], ["Si", 0.375, 0.375, 0.1284], ["Si", 0.125, 0.625, 0.1284], ["Si", 0.375, 0.875, 0.1284], ["Si", 0.625, 0.125, 0.1284], ["Si", 0.875, 0.375, 0.1284], ["Si", 0.625, 0.625, 0.1284], ["Si", 0.875, 0.875, 0.1284], ["Si", 0.9974, 0.0047, 0.0862], ["Si", 0.2547, 0.249, 0.086], ["Si", 0.9931, 0.5047, 0.0858], ["Si", 0.2547, 0.7493, 0.0857], ["Si", 0.5018, 0.9977, 0.0861], ["Si", 0.7501, 0.2575, 0.0832], ["Si", 0.5025, 0.4981, 0.0833], ["Si", 0.7555, 0.7472, 0.0854], ["Si", 0.1312, 0.3853, 0.0475], ["Si", 0.381, 0.1229, 0.0424], ["Si", 0.1238, 0.8768, 0.0466], ["Si", 0.3829, 0.6297, 0.0402], ["Si", 0.6331, 0.3863, 0.0361], ["Si", 0.8871, 0.1402, 0.0409], ["Si", 0.636, 0.8799, 0.0443], ["Si", 0.8668, 0.6192, 0.0389], ["Si", 0.0411, 0.2502, 0.0006], ["Si", 0.2236, 0.0225, 0.0056], ["Si", 0.0204, 0.7337, 0.005], ["Si", 0.2248, 0.5296, 0.0033], ["Si", 0.5322, 0.2243, 0.0025], ["Si", 0.7466, 0.0245, 0.0033], ["Si", 0.5315, 0.7416, 0.0016], ["Si", 0.7266, 0.5277, 0.983], ["Si", 0.7732, 0.2428, 0.8661], ["O", 0.7609, 0.6108, 0.8732], ["O", 0.2467, 0.4536, 0.9584], ["O", 0.4874, 0.4981, 0.4768], ["O", 0.1083, 0.2521, 0.7613], ["Si", 0.29, 0.8324, 0.5156], ["O", 0.399, 0.8682, 0.8835], ["O", 0.2765, 0.5429, 0.8448], ["Si", 0.1525, 0.7978, 0.5973], ["O", 0.8529, 0.5428, 0.949], ["Si", 0.1285, 0.5391, 0.8499], ["O", 0.6986, 0.0287, 0.7877], ["Si", 0.3842, 0.4436, 0.7337], ["O", 0.8564, 0.1149, 0.8689], ["O", 0.382, 0.2055, 0.6104], ["O", 0.6579, 0.2105, 0.8948], ["O", 0.4695, 0.5023, 0.6985], ["O", 0.1566, 0.8267, 0.8932], ["O", 0.008, 0.0565, 0.5362], ["O", 0.9822, 0.4614, 0.614], ["Si", 0.8195, 0.7028, 0.5416], ["Si", 0.5325, 0.1632, 0.9151], ["Si", 0.4885, 0.1559, 0.6408], ["Si", 0.7748, 0.4962, 0.9078], ["O", 0.918, 0.0417, 0.6617], ["O", 0.2359, 0.9727, 0.5143], ["O", 0.8019, 0.9748, 0.9568], ["O", 0.3936, 0.8981, 0.4359], ["O", 0.9673, 0.2272, 0.6056], ["O", 0.6526, 0.6647, 0.6888], ["O", 0.4788, 0.2418, 0.9539], ["O", 0.623, 0.7998, 0.8974], ["O", 0.9134, 0.6367, 0.6674], ["O", 0.28, 0.9065, 0.7088], ["O", 0.0913, 0.42, 0.8196], ["Si", 0.9376, 0.9467, 0.5627], ["O", 0.2451, 0.9581, 0.9578], ["O", 0.6871, 0.2167, 0.7359], ["Si", 0.2884, 0.195, 0.8736], ["O", 0.3748, 0.3036, 0.5337], ["O", 0.0362, 0.3207, 0.9533], ["O", 0.5988, 0.084, 0.6174], ["O", 0.697, 0.4319, 0.6983], ["O", 0.2084, 0.1393, 0.6954], ["O", 0.8797, 0.8378, 0.7207], ["O", 0.0188, 0.0425, 0.7339], ["Si", 0.1248, 0.8183, 0.8432], ["O", 0.4684, 0.8114, 0.9608], ["O", 0.1784, 0.323, 0.5853], ["O", 0.6103, 0.2812, 0.4843], ["O", 0.0275, 0.9339, 0.8337], ["Si", 0.6337, 0.8937, 0.7885], ["O", 0.5884, 0.8658, 0.5872], ["O", 0.2146, 0.3014, 0.8959], ["O", 0.7794, 0.2352, 0.6583], ["O", 0.2512, 0.7563, 0.474], ["O", 0.6572, 0.4615, 0.9369], ["Si", 0.3183, 0.0478, 0.7091], ["O", 0.2775, 0.2357, 0.8196], ["O", 0.5816, 0.0837, 0.4427], ["O", 0.8545, 0.8345, 0.8892], ["O", 0.522, 0.1955, 0.7985], ["Si", 0.6765, 0.9571, 0.6126], ["O", 0.168, 0.1712, 0.4748], ["O", 0.9875, 0.3815, 0.5371], ["O", 0.4387, 0.8287, 0.5238], ["O", 0.1255, 0.6357, 0.989], ["O", 0.8977, 0.8287, 0.5339], ["Si", 0.0324, 0.3491, 0.5846], ["Si", 0.6082, 0.8063, 0.6908], ["Si", 0.2003, 0.6185, 0.7288], ["O", 0.0875, 0.6713, 0.6121], ["O", 0.0457, 0.9015, 0.5947], ["Si", 0.3979, 0.8385, 0.8338], ["O", 0.486, 0.6479, 0.5744], ["O", 0.8653, 0.5867, 0.5147], ["O", 0.8918, 0.4044, 0.4578], ["Si", 0.122, 0.2791, 0.8096], ["O", 0.4451, 0.699, 0.8252], ["O", 0.4975, 0.9205, 0.809], ["Si", 0.9559, 0.6066, 0.6192], ["Si", 0.3881, 0.2013, 0.7789], ["O", 0.6761, 0.7272, 0.5307], ["O", 0.8092, 0.9819, 0.5889], ["O", 0.0624, 0.5345, 0.4709], ["O", 0.9822, 0.8105, 0.961], ["O", 0.0561, 0.1782, 0.8388], ["O", 0.6002, 0.5068, 0.6265], ["O", 0.2647, 0.6626, 0.7722], ["O", 0.5396, 0.0176, 0.9235], ["O", 0.2652, 0.8407, 0.6278], ["Si", 0.9891, 0.0582, 0.8596], ["Si", 0.1147, 0.0477, 0.4982], ["O", 0.3852, 0.3009, 0.4591], ["O", 0.9991, 0.2518, 0.6886], ["Si", 0.485, 0.3603, 0.5008], ["Si", 0.6798, 0.2865, 0.6907], ["Si", 0.3558, 0.5968, 0.8057], ["O", 0.431, 0.0668, 0.6774], ["O", 0.4311, 0.1856, 0.8779], ["Si", 0.5106, 0.5039, 0.5846], ["O", 0.6152, 0.8467, 0.7407], ["O", 0.0182, 0.0039, 0.9113], ["Si", 0.9724, 0.7312, 0.7001], ["Si", 0.328, 0.3191, 0.5812], ["O", 0.2537, 0.8543, 0.8201], ["O", 0.3798, 0.4466, 0.601], ["O", 0.6382, 0.6521, 0.9832], ["O", 0.6445, 0.1278, 0.9905], ["Si", 0.6644, 0.1728, 0.7834], ["O", 0.3837, 0.2966, 0.7409], ["O", 0.5611, 0.4246, 0.5461], ["O", 0.7451, 0.2532, 0.816], ["O", 0.2618, 0.6789, 0.6883], ["O", 0.3435, 0.0744, 0.7593], ["Si", 0.5459, 0.7665, 0.5524], ["O", 0.7124, 0.8037, 0.8203], ["O", 0.4283, 0.4914, 0.7805], ["O", 0.2246, 0.063, 0.8821], ["O", 0.827, 0.3746, 0.8813], ["O", 0.4677, 0.803, 0.6741], ["O", 0.0552, 0.8434, 0.679], ["O", 0.0556, 0.6507, 0.7325], ["Si", 0.737, 0.7578, 0.8689], ["Si", 0.083, 0.172, 0.7195], ["O", 0.0874, 0.501, 0.8967], ["Si", 0.32, 0.8074, 0.6732], ["O", 0.2165, 0.7658, 0.5534], ["Si", 0.5099, 0.874, 0.9176], ["Si", 0.9505, 0.4745, 0.4993], ["Si", 0.9028, 0.8978, 0.932], ["O", 0.0379, 0.9668, 0.4655], ["O", 0.2391, 0.4742, 0.7262], ["Si", 0.9169, 0.1895, 0.6512], ["Si", 0.6037, 0.5296, 0.6763], ["Si", 0.1746, 0.9587, 0.9148], ["O", 0.6887, 0.8963, 0.6603], ["O", 0.8457, 0.8411, 0.4395], ["O", 0.6476, 0.6498, 0.4404], ["O", 0.1326, 0.1341, 0.9894], ["O", 0.0769, 0.6764, 0.8362], ["O", 0.5483, 0.2663, 0.6684], ["Si", 0.1426, 0.3959, 0.9284], ["O", 0.8459, 0.6621, 0.5905], ["Si", 0.9632, 0.9495, 0.6983]]}, "definitions": "The barrier for holes is the channel's valence edge less the insulator's, and that for electrons is the insulator's conduction edge less the channel's. By our own rule, the glass's valence edge passes over one filled level for every 20 anions, which in oxides usually puts it 0.2 to 0.7 eV under the highest, and with nitrogen can put it further. Its conduction edge passes over up to as many empty levels that are spread over fewer than ten atoms.", "notes_on_the_results": {"why_null": "The main method's barriers for holes are left null, as their mean misses the measurements on this pair by over 1 eV. So are any other method's that miss by as much, and any estimate that is made from them."}, "run_times": ["r²SCAN and HSE06 on the channel's crystal in our DFT code (8 atoms): 26 s on 16 vCPUs (Intel Xeon).", "melt, quench and vibrations of the glass with PET-MAD, 6 runs (117 atoms): 2,438 to 2,602 s each on 4 vCPUs (AMD EPYC).", "r²SCAN relaxation of the glass in our DFT code, 6 runs (117 atoms): 114 to 294 s each on 16 vCPUs (AMD EPYC, Intel Xeon).", "levels of the glass in our DFT code, once with HSE06 and twice with dielectric-dependent PBE0, 6 runs (117 atoms): 205 to 374 s each on 16 vCPUs (AMD EPYC, Intel Xeon).", "melt and quench of the insulator on the channel with PET-MAD, 10 runs (233 atoms): 681 to 1,278 s each on 16 vCPUs (AMD EPYC, Intel Xeon).", "r²SCAN relaxation of the stack in our DFT code, 10 runs (233 atoms): 61 to 306 s each on 16 vCPUs (AMD EPYC, Intel Xeon)."]}